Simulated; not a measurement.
{"formula": "GaS", "space_group": "P-6m2", "property": "point defect", "of": {"defect": "F on S's site", "site": ["S", "2i", "2/3", "1/3", 0.1475]}, "method": {"name": "DD-RSH-CAM supercell at one k-point, with the atoms held where r²SCAN+rVV10 left them after a search in PBEsol, and corrected for its size", "program": "VASP 6.6.1, with our DFT code for the band gap and the permittivities, and pydefect 0.10.1 for the correction", "known_error": "Seventeen donors' levels were 0.19 eV from measured ones on average, but the six deeper than 0.1 eV were 0.4 off and the worst 1.7."}, "notes": ["Charges from +1 to −1 were calculated, in a supercell of 56 atoms whose images lie 9.5 Å apart. There, at one mean-value k-point, away from Γ, VASP relaxed eleven defect structures with PBEsol, and then, with r²SCAN+rVV10, the best at each charge that the defect held. A relaxation stops, often at its first step in the second functional, once it is predicted to gain under 4 meV more in the first or 8 meV in the second, and that gain is counted. One that runs out of steps may have up to 50 meV left. The size correction (after Kumagai and Oba) uses a static permittivity of 5.4 to 9.5 by axis. Of two sites it is on the one that is lowest at a charge of +1, by 0.01 eV in PBEsol. Its other charges were started only there, and on another site its levels may differ.", "Only the nearest neighbours are listed, so longer bonds may be left out.", "The remaining notes are on the crystal's structure and ground state.", "The gap in r²SCAN+rVV10 is typically 20 to 30% too narrow, by our tests."], "caution": "Some of these results are doubtful; see the notes after them.", "values": {"host_band_gap_eV": 2.77, "stable_charges": [1, 0, -1], "transition_levels": [{"charges": "+1/0", "above_valence_band_eV": 1.47, "below_conduction_band_eV": 1.3}, {"charges": "0/-1", "above_valence_band_eV": 1.69, "below_conduction_band_eV": 1.08}]}, "structure": {"cell": {"a": 3.58, "c": 15.522}, "sites": [["Ga", "2g", 0, 0, 0.0785], ["Ga", "2h", "1/3", "2/3", 0.4215], ["S", "2g", 0, 0, 0.3525], ["S", "2i", "2/3", "1/3", 0.1475]], "relaxed_in": "r²SCAN+rVV10", "starting_structure": "a calculated one from the Alexandria database"}, "ground_state": {"method": "r²SCAN+rVV10", "program": "our DFT code", "energy_above_hull_meV_per_atom": 0, "magnetic_order": "none"}, "notes_on_the_results": {"notes": ["VASP then ran DD-RSH-CAM on three of the defect's structures and on the perfect cell, with the atoms held. Those are the states that were stable in r²SCAN or might become so, and the hybrid hasn't tested any other charge. The valence-band top is the perfect cell's highest level, moved by r²SCAN's step from its k-point to the true top, and the gap of 2.8 eV is DD-RSH-CAM's by our DFT code. DD-RSH-CAM's share of exact exchange falls from 100% at short range to 17% at long range, which is the inverse of the crystal's electronic permittivity, and is half way between at 0.4 Å.", "As the Fermi level rises through the gap, the defect's charge goes from +1 to 0, then −1. (+1/0) lies 1.47 eV above the valence-band top and 1.30 eV below the conduction-band bottom. (0/−1) lies 1.69 eV above the valence-band top and 1.08 eV below the conduction-band bottom.", "Counting from the valence-band top, the study from r²SCAN+rVV10's energies, in HSE06's gap of 2.4 eV, has (+1/0) at 1.18 eV; (0/−1) at 1.33 eV. That puts (+1/0) 1.22 eV and (0/−1) 1.07 eV below HSE06's conduction-band bottom.", "At a charge of +1, it has 3 Ga at 2.14 to 2.18 Å, where S had 3 Ga at 2.33 Å, and lies 0.6 Å off the site. At a charge of 0, with one unpaired electron and 43% of the atoms' spin on one Ga, it has 2 Ga at 1.98 to 2.01 Å, where S had 3 Ga at 2.33 Å (of which 1 Ga is now 2.83 Å away), and lies 0.7 Å off the site. At a charge of −1, it has 2 Ga at 1.90 to 2.15 Å, where S had 3 Ga at 2.33 Å (of which 1 Ga is now 2.88 Å away), and lies 0.8 Å off the site.", "The charge 0 is stable by only 0.11 eV, which is within this method's error, so it may not be stable at all."]}, "run_times": {"this_property": ["Our DFT code, r²SCAN DFPT permittivity and Born charges with their ground state (8 atoms, 128 k-points, further k-points of its own for the field's response): 19 s on 16 vCPUs (AMD EPYC).", "Our DFT code, RPA@r²SCAN dielectric matrix at one q-point with its ground state (8 atoms, 9 k-points, 719 empty bands, 150 eV screening cutoff): 38 s on 16 vCPUs (Intel Xeon).", "Our DFT code, DD-RSH-CAM single point (8 atoms, 98 k-points): 48 s on 16 vCPUs (Intel Xeon).", "Our DFT code, DD-RSH-CAM's screened stand-in single point with band energies (8 atoms, 98 k-points, bands at 3 k-points): 95 s on 16 vCPUs (Intel Xeon).", "Our DFT code, r²SCAN single point, 2 runs (8 atoms): 7 s (98 k-points) and 10 s (363 k-points) on 4 vCPUs (AMD EPYC).", "Our DFT code, r²SCAN single point with band energies, 2 runs (8 atoms, 98 k-points): 8 s (bands at 12 k-points) and 11 s (bands at 53 k-points) on 4 vCPUs (AMD EPYC).", "Our DFT code, HSE06 single point with band energies (8 atoms, 98 k-points, bands at 3 k-points): 39 s on 16 vCPUs (AMD EPYC).", "Our DFT code, r²SCAN single point with band energies (8 atoms, 128 k-points, bands at 4 k-points): 9 s on 4 vCPUs (Intel Xeon).", "Our DFT code, r²SCAN DFPT Γ-point phonons, permittivity and Born charges with their ground state (8 atoms, 128 k-points, further k-points of its own for the field's response): 27 s on 16 vCPUs (AMD EPYC).", "pydefect, finite-size charge corrections, 12 runs: 2 to 3 s each on 4 vCPUs, summing to 26 s.", "Its runs, timed or not, include those on the perfect crystal, and the semilocal search for the defect's structures."]}}